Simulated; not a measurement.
{"formula": "SnGeTe2", "space_group": "Pnma", "property": "Seebeck coefficient against doping and temperature", "of": {"carriers": "holes"}, "method": {"name": "Boltzmann equation at a constant relaxation time, on HSE06's bands with spin–orbit coupling, as our own script fitted them to its levels and r²SCAN's", "program": "The DFT code and BoltzTraP2 26.3.1", "known_error": "In our tests on 16 doped crystals with gaps under 1 eV in r²SCAN, it missed 66 measured coefficients by 20 μV/K in the median, and nine in ten by under 70. Our checks add no k-points between the lines that a note describes, so a value can occasionally be off by several times what they show, above all where many bands cross near an edge, as in a supercell."}, "notes": ["The undoped values hang on the gap, and the coefficient above all on the assumption that electrons and holes have the same relaxation time. At 300 K they hold only for a perfect crystal, since a real one's defects can outnumber so few carriers.", "Each mass is that of one parabolic band with as many holes and the same conductivity or Seebeck coefficient. Those are of the holes alone, and count the undoped crystal's own among them.", "The values without an axis are for grains of all orientations side by side.", "While one sign of carrier conducts, the coefficient depends on how the relaxation time changes with energy, and not on its length. The second set of values has scattering in proportion to the density of states, which in doped crystals missed measurements by more, nearly always falling short, and sometimes had the wrong sign.", "The highest power factor is sought among the dopings of 10¹⁷ to 10²¹ per cm³ that give the coefficient the carriers' own sign, and leave the Fermi level within 0.5 eV of the gap.", "Doping only moves the Fermi level in the static crystal's bands, which is crude at 10²¹ per cm³. Phonon drag and polarons are left out, and whether the crystal can be so doped or so heated isn't calculated."], "caution": "Some of these results are doubtful; see the notes after them.", "values": {"net_doping_per_cm3": [1e+18, 1e+19, 1e+20, 1e+21], "seebeck_coefficient_microvolt_per_K": {"300 K": [505, 307, 123, 38], "600 K": [184, 378, 197, 61], "900 K": [-104, 137, 239, 84]}, "seebeck_coefficient_with_scattering_by_density_of_states_microvolt_per_K": {"300 K": [473, 275, 84, 9], "600 K": [null, 323, 146, 38], "900 K": [-187, 8, 184, 63]}, "seebeck_coefficient_by_axis_microvolt_per_K": {"a": {"300 K": [482, 285, 101, 39], "600 K": [402, 356, 168, 57], "900 K": [125, 276, 217, 75]}, "b": {"300 K": [537, 339, 151, 50], "600 K": [104, 421, 245, 88], "900 K": [-124, 139, 290, 116]}, "c": {"300 K": [516, 318, null, 21], "600 K": [104, 371, 189, null], "900 K": [-174, 60, 215, null]}}, "conductivity_over_relaxation_time_1e18_per_ohm_m_s": {"300 K": [0.05, 0.5, 4.9, 29], "600 K": [0.088, 0.44, 4.2, 28], "900 K": [0.66, 0.69, 3.7, 27]}, "conductivity_over_relaxation_time_by_axis_1e18_per_ohm_m_s": {"a": {"300 K": [0.064, 0.63, 5.3, 19], "600 K": [0.071, 0.46, 4.0, 19], "900 K": [0.35, 0.5, 3.1, 18]}, "b": {"300 K": [0.025, 0.26, 3.0, 39], "600 K": [0.07, 0.31, 3.2, 39], "900 K": [0.65, 0.65, 3.5, 38]}, "c": {"300 K": [0.06, 0.61, 6.3, 29], "600 K": [0.12, 0.56, 5.3, null], "900 K": [0.97, 0.92, 4.3, null]}}, "undoped_seebeck_coefficient_microvolt_per_K": {"300 K": null, "600 K": -136, "900 K": -133}, "undoped_seebeck_coefficient_with_scattering_by_density_of_states_microvolt_per_K": {"300 K": -433, "600 K": -262, "900 K": -205}, "undoped_seebeck_coefficient_by_axis_microvolt_per_K": {"a": {"300 K": 515, "600 K": 219, "900 K": 97}, "b": {"300 K": -476, "600 K": -228, "900 K": -153}, "c": {"300 K": -335, "600 K": -214, "900 K": -197}}, "undoped_conductivity_over_relaxation_time_1e18_per_ohm_m_s": {"300 K": 0.00034, "600 K": 0.084, "900 K": 0.67}, "undoped_conductivity_over_relaxation_time_by_axis_1e18_per_ohm_m_s": {"a": {"300 K": 0.00023, "600 K": 0.048, "900 K": 0.34}, "b": {"300 K": 0.00028, "600 K": 0.077, "900 K": 0.67}, "c": {"300 K": 0.00051, "600 K": 0.13, "900 K": 1.0}}, "undoped_carriers_of_each_sign_per_cm3": {"300 K": 2700000000000000.0, "600 K": 7.1e+17, "900 K": 6.1e+18}, "fermi_level_below_the_valence_band_top_eV": {"300 K": [-0.09, -0.03, 0.05, 0.27], "600 K": [-0.22, -0.12, 0.02, 0.26], "900 K": [-0.26, -0.21, -0.03, 0.25]}, "conductivity_mass_in_electron_masses": {"300 K": [0.56, 0.56, 0.58, 0.96], "600 K": [0.64, 0.64, 0.68, 1.0], "900 K": [0.75, 0.75, 0.78, 1.1]}, "seebeck_mass_in_electron_masses": {"300 K": [1.1, 1.1, 1.0, 1.3], "600 K": [1.0, 1.0, 1.0, 1.0], "900 K": [1.0, 1.0, 1.0, 0.98]}, "highest_power_factor_over_relaxation_time_1e10_W_per_m_K2_s": {"300 K": 7.6, "600 K": 17, "900 K": 26}, "doping_at_that_power_factor_per_cm3": {"300 K": 6e+19, "600 K": 2e+20, "900 K": 3e+20}, "seebeck_coefficient_at_that_power_factor_microvolt_per_K": {"300 K": 156, "600 K": 160, "900 K": 160}, "gap_of_these_bands_eV": 0.47}, "structure": {"cell": {"a": 6.444, "b": 4.175, "c": 19.996}, "sites": [["Sn", "4c", 0.156, 0.25, 0.057], ["Ge", "4c", 0.3279, 0.25, 0.8365], ["Te", "4c", 0.1172, 0.25, 0.4266], ["Te", "4c", 0.3943, 0.25, 0.6592]], "relaxed_in": "r²SCAN+rVV10", "starting_structure": "a calculated one from the Alexandria database"}, "ground_state": {"method": "r²SCAN+rVV10", "program": "dft", "energy_above_hull_meV_per_atom": 109, "magnetic_order": "none"}, "notes_on_the_results": {"notes": ["The bands are r²SCAN's, corrected by a fit to HSE06's own levels at 36 k-points. Near the edges the fit misses a point that is left out of it by about 6 meV, on average.", "The bands have a gap of 0.47 eV, against a gap of 0.26 eV in r²SCAN with spin–orbit coupling. HSE06 was made self-consistent on a thin k-mesh, which can widen a narrow gap by about 0.05 eV.", "The sums count the calculated bands' states within 1.2 eV of the band edges, with BoltzTraP2's limit on the Fermi function's argument (fd._FD_XMAX) set to 60. For the second set, our script finds the mean squared velocity at each energy in bins of 0.005 meV, on up to eight randomly shifted k-meshes.", "BoltzTraP2 interpolated the bands from 1,702 k-points that symmetry leaves distinct, and misses further points near the edges by about 1 meV. The crystal's lattice planes lie up to 20.0 Å apart, so each k-point near a band edge was put on a line of 16 across the zone, at right angles to those planes. As a check, the sums were repeated with lines of half as many, and with a Fourier series that is smoother from one line to the next, each time with other random shifts. That changes the given tables of Seebeck coefficients and conductivities by 5% or less, with a coefficient's size taken as at least 86 μV/K and at most 500. Any that it changes by over 5%, or doesn't give, is null, as is an axis's coefficient wherever its conductivity is. So is any mass or power factor that rests on one, or itself changes by over 10%, or whose best doping isn't settled.", "The undoped crystal's own electrons and holes change the coefficient by 10 μV/K or more up to 10¹⁹ per cm³ at 600 K and up to 10¹⁹ at 900 K, and the second set's often at heavier doping and lower temperature too. Those values, of which some even have their sign reversed, hang on the gap, and on giving electrons and holes the same relaxation time.", "The remaining notes are on the crystal's structure and ground state.", "Another structure of this formula, one from Alexandria in space group R-3m, lies 73 meV per atom below the crystal.", "In r²SCAN+rVV10, a gap as narrow as this crystal's is often half the real one, or less."]}, "run_times": {"this_property": ["r²SCAN single point, 2 runs (16 atoms): 15 s (18 k-points) and 26 s (80 k-points) on 4 vCPUs (AMD EPYC).", "r²SCAN single point with band energies, 5 runs (16 atoms, 48 k-points): from 13 s (bands at 30 k-points) to 24 s (bands at 44 k-points) on 16 vCPUs (AMD EPYC), summing to 86 s.", "r²SCAN+SOC single point with band energies, 10 runs (16 atoms, 40 k-points): from 16 s (bands at 6 k-points) to 71 s (bands at 61 k-points) on 16 vCPUs, summing to 7.9 min.", "Gaussian-process model of a hybrid's correction to the bands, 3 runs: 1 to 2 s each on 4 vCPUs (Intel Xeon), summing to 4 s.", "HSE06+SOC single point with band energies, 5 runs (16 atoms, 12 k-points, bands at 6 k-points, light settings): 1.7 to 2.3 min each on 32 vCPUs (AMD EPYC), summing to 10 min.", "r²SCAN+SOC single point with band energies, 23 runs (16 atoms, 40 k-points): from 52 s to 5.4 min (both of those: bands at 61 k-points) on 16 vCPUs (Intel Xeon), summing to 59 min.", "BoltzTraP2, band interpolation and Boltzmann transport, 3 runs (16 atoms, 14 bands): from 22 s (941 irreducible k-points) to 63 s (1,702 irreducible k-points) on 4 vCPUs (AMD EPYC), summing to 2.1 min.", "Together these used 24 vCPU-hours."]}}